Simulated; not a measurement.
{"formula": "Rb2Cu(CO3)2", "space_group": "Fdd2", "property": "magnetic ground state among collinear orders", "method": {"name": "r²SCAN+U (U = 3 eV on Cu)", "program": "dft", "known_error": "It can choose the wrong order, or give one to a crystal that really has none, and on three antiferromagnets of divalent Cu in our tests, r²SCAN with a U made the strongest coupling 1.3 to 1.9 times the measured one. Its competing phases and elements may have used any of our builds. Put on one zero, their energies agreed within 0.13 meV per atom in nine of ten, but about one magnetic run in fifty ended in another state."}, "notes": ["The moments are spins alone, and a site's is that within a sphere whose radius is about 0.4 of its atom's shortest bond.", "A label such as O2 counts that element's sites, in the structure's order.", "In our tests on ten oxides and oxychlorides of divalent Cu, the gap in r²SCAN with a U missed measured ones by 0.4 eV on average, and was from 1.0 too narrow to 0.4 too wide."], "caution": "Some of these results are doubtful; see the notes after them.", "structure": {"cell": {"a": 11.752, "b": 17.901, "c": 6.478}, "sites": [["Rb", "16b", 0.08, 0.2001, 0], ["Cu", "8a", 0, 0, 0.3129], ["C", "16b", 0.0851, 0.1268, 0.5022], ["O", "16b", 0.0638, 0.0922, 0.6665], ["O", "16b", 0.0823, 0.0935, 0.3232], ["O", "16b", 0.1078, 0.1982, 0.499]], "relaxed_in": "r²SCAN+U (U = 3 eV on Cu)", "starting_structure": "a guess, made by putting other elements into another crystal's structure, and relaxing or resizing it with learned potentials"}, "values": {"magnetic_order": "antiferromagnetic", "kind_of_order_is_decided_in_this_method": false, "net_moment_μB_per_formula_unit": 0.0, "site_moments_μB": {"Cu": [0.69, -0.69], "O2": [0.05, -0.05], "O3": [0.03, -0.03]}, "list_of_orders": [{"order": "the ground state's order (spins opposed in all of the Cu–Cu pairs at 5.59 Å and none at 6.71 Å)", "energy_meV_per_magnetic_atom": -0.3}, {"order": "spins opposed in 3/4 of the Cu–Cu pairs at 5.59 Å and half at 6.71 Å", "energy_meV_per_magnetic_atom": -0.3}, {"order": "spins opposed in half of the Cu–Cu pairs at 5.59 Å and none at 6.71 Å", "energy_meV_per_magnetic_atom": -0.2}, {"order": "spins opposed in half of the Cu–Cu pairs at 5.59 Å and all at 6.71 Å", "energy_meV_per_magnetic_atom": -0.2}, {"order": "parallel spins", "energy_meV_per_magnetic_atom": 0}]}, "ground_state": {"method": "r²SCAN+U", "program": "dft", "energy_above_hull_meV_per_atom": 0}, "notes_on_the_results": {"notes": ["By their coarse meshes of k-points, the list's energies can be several meV off.", "The lowest orders that were compared lie within 1 meV per magnetic atom of each other, so in this method the crystal would order only below about 10 K, if at all, unless other pairs of spins couple more strongly.", "The magnetic order is undecided, since the lowest states are too close to rank with confidence. One of them has a net moment of 1.0 μB per formula unit, and the values are for another. Spins are opposed in all of the Cu–Cu pairs at 5.59 Å and in none at 6.48 Å. The spins form alternating (010) layers, 4.5 Å apart.", "This is the lowest state found from seven collinear starts. The list's distances and energies, per Cu, are from rougher runs with fewer k-points, on the structure relaxed from parallel spins. With the full k-points, and relaxed only where that promised a gain, this state lies 0.3 meV per Cu below parallel spins. Relaxing this order promised next to no gain, so its structure is the one to which the parallel start relaxed. The gap depends on the order: in r²SCAN+U and on the same k-points, another state, with a net moment of 1.0 μB per formula unit, has a gap that is 0.16 eV narrower. The list leaves out further states, from −0.1 up.", "The electrons with a U may settle in several states, and this is the lowest that a search found in this cell."]}}